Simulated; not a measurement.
{"formula": "Pb2GeCl6", "space_group": "P2_1/c", "property": "electric field gradients and quadrupole couplings", "method": {"name": "r²SCAN+rVV10", "program": "dft", "known_error": "In our tests on 74 crystals, 83 quadrupole couplings of various elements lay typically 10% from the measured ones, and within 25% four times in five, though small ones can be far off."}, "notes": ["The gradients are for atoms at rest. Vzz is the tensor's principal value of largest size. A coupling is the size of eQVzz/h, for the isotope's tabulated quadrupole moment Q (Stone, IAEA, INDC(NDS)-0833, 2021). A site's number counts its element's sites in the structure's order.", "Spin–orbit coupling is left out, which can move the gradients at and beside Pb. In our tests it moved some heavy elements' by next to nothing, and Bi's in Bi₂Se₃ by over half.", "We haven't compared a gradient at Pb with measurement, so the known error doesn't cover it.", "The remaining notes are on the crystal's structure and ground state.", "Without spin–orbit coupling, the gap in r²SCAN+rVV10 of a halide of Tl or Pb is typically about 10% too narrow.", "With spin–orbit coupling a gap in r²SCAN+rVV10 is usually too narrow, so it needn't be nearer the real one than the gap without."], "caution": "Some of these results are doubtful; see the notes after them.", "structure": {"cell": {"a": 6.495, "b": 7.675, "c": 11.327, "beta": 124.1}, "sites": [["Pb", "4e", 0.2712, 0.0963, 0.7419], ["Ge", "2a", 0, 0, 0], ["Cl", "4e", 0.1352, 0.0391, 0.2648], ["Cl", "4e", 0.2104, 0.6877, 0.0567], ["Cl", "4e", 0.4037, 0.1704, 0.0621]], "relaxed_in": "r²SCAN+rVV10", "starting_structure": "a calculated one from the Alexandria database"}, "values": {"sites": {"Pb": {"Vzz_1e21_V_per_m2": 7.77, "asymmetry": 0.92}, "Ge": {"Vzz_1e21_V_per_m2": 1.36, "asymmetry": 0.45, "isotope": "73Ge", "quadrupole_coupling_size_MHz": 6.44, "highest_NQR_line_MHz": 1.06}, "Cl1": {"Vzz_1e21_V_per_m2": -6.07, "asymmetry": 0.93, "Vzz_axis": "at 81° to its shortest bond (to Ge)", "isotope": "35Cl", "quadrupole_coupling_size_MHz": 12.0, "highest_NQR_line_MHz": 6.8}, "Cl2": {"Vzz_1e21_V_per_m2": 7.48, "asymmetry": 0.9, "Vzz_axis": "at 20° to its shortest bond (to Ge)", "isotope": "35Cl", "quadrupole_coupling_size_MHz": 14.8, "highest_NQR_line_MHz": 8.33}, "Cl3": {"Vzz_1e21_V_per_m2": 1.81, "asymmetry": 0.91, "Vzz_axis": "towards a neighbouring Ge", "isotope": "35Cl", "quadrupole_coupling_size_MHz": 3.58, "highest_NQR_line_MHz": 2.02}}}, "ground_state": {"method": "r²SCAN+rVV10", "program": "dft", "energy_above_hull_meV_per_atom": 44, "magnetic_order": "none"}, "notes_on_the_results": {"notes": ["By Löwdin's projections, Cl1's p orbital along the axis of Vzz holds 1.90 electrons, and the two across it 1.76 each on average; Cl2's p orbital along the axis of Vzz holds 1.71 electrons, and the two across it 1.86 each on average; Cl3's p orbital along the axis of Vzz holds 1.77 electrons, and the two across it 1.82 each on average. These counts move charge from anions to cations, so they compare only between sites with like neighbours, and to about 0.03 electron. In our tests an imbalance of under 0.2 electron followed the gradient poorly.", "Where the asymmetry is near 1, Vzz's sign and axis say little."]}, "run_times": {"this_property": ["r²SCAN+rVV10 single point with electric field gradients (18 atoms, 90 k-points): 28 s on 16 vCPUs (Intel Xeon).", "r²SCAN+rVV10 single point (18 atoms, 90 k-points): 33 s on 16 vCPUs (Intel Xeon).", "Together these used 16 vCPU-minutes."]}}